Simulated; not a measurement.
{"formula": "Sr2NdSbO6", "space_group": "P2_1/c", "property": "surface energy and band edges", "of": {"face": "(0 0 1)", "terminations": ["2 O, with NdSb at 0.40 Å beneath it as cut", "O, with 2 Sr at 0.18 Å beneath it as cut"]}, "method": {"name": "r²SCAN on a slab, with HSE06 for the band edges that are marked so", "program": "our DFT code", "known_error": "In our tests on ten faces, ionisation energies were on average 0.4 eV off in HSE06 and 0.8 in r²SCAN, and up to 1.1 and 1.7 too low (MgO), and seven faces' affinities 0.3 and 0.4 eV off on average, and up to 0.9 and 1.2; the surface energy is untested."}, "notes": ["The band edges are the crystal's own, and leave out the face's states in the gap, which either side may hold.", "The cut breaks 17.0 Sr–O (2.54 to 2.99 Å), 2.8 Nd–O (2.34 Å) and 2.8 Sb–O (2.00 Å) bonds per nm², for the two new faces together.", "The slab's two sides differ, so its energy and stress are their means, and any pair of numbers is in the order of the terminations.", "The band edges leave out the 4f levels of Nd, which may really lie in the gap and set the ionisation energy or the affinity.", "The slab is bare and stoichiometric. A learned potential (PET-OMat) chose its cut and starting positions, from which r²SCAN relaxed it, with its middle held. A reconstruction may have been missed.", "The values leave out spin–orbit coupling.", "The remaining notes are on the crystal's structure and ground state.", "Nd is calculated as trivalent, with its 4f electrons held in the core, so their moment and levels are left out. Its PAW file is pslibrary's, regenerated with an added f projector that was set by agreement with VASP.", "The gap in r²SCAN is usually too narrow, but the 4f levels that are left out, above all Pr's and Tb's, can really lie inside a wide gap, and make the real one narrower still.", "The ground state's values with spin–orbit coupling are our DFT code's without it, plus the changes that VASP finds in r²SCAN, since our DFT code can't add it with our PAW files that hold 4f electrons in the core."], "caution": "Some of these results are doubtful; see the notes after them.", "structure": {"cell": {"a": 5.883, "b": 6, "c": 10.21, "beta": 124.8}, "sites": [["Sr", "4e", 0.2612, 0.0418, 0.75], ["Nd", "2a", 0, 0, 0], ["Sb", "2d", 0.5, 0, 0.5], ["O", "4e", 0.1817, 0.0314, 0.2716], ["O", "4e", 0.2735, 0.6894, 0.045], ["O", "4e", 0.3669, 0.2281, 0.0513]], "relaxed_in": "r²SCAN", "starting_structure": "a calculated one from the Open Quantum Materials Database", "slab": {"atoms": 60, "thickness_A": 25.2, "surface_cell": {"a": 5.88, "b": 6.0, "gamma": 90.0}}}, "values": {"mean_surface_energy_J_per_m2": 1.13, "ionisation_energy_eV": [5.65, 4.55], "electron_affinity_eV": [1.13, 0.04], "ionisation_energy_hse06_eV": [6.34, 5.3], "electron_affinity_hse06_eV": [0.79, -0.25], "filled_surface_states_above_valence_top_eV": 0.46, "empty_surface_states_below_conduction_bottom_eV": 1.03, "mean_tensile_surface_stress_averaged_over_directions_N_per_m": 0.9, "outer_atoms_move_out_from_slab_middle_A": [{"O": {"least": -0.19, "greatest": -0.05}}, {"O": -0.07}]}, "ground_state": {"method": "r²SCAN", "program": "our DFT code", "energy_above_hull_meV_per_atom": 0, "magnetic_order_without_4f_moments": "none"}, "notes_on_the_results": {"notes": ["The lowest of the face's empty states lies only 1.07 eV under the lower of the two vacuum levels. If it's on that side, it may reach well outside the face.", "The remaining notes are on the crystal's structure and ground state.", "Learned potentials relaxed some other structures of this formula and put them higher, and DFT didn't calculate them, so one may still be lower."]}, "run_times": {"this_property": ["The learned potential PET-OMat, first guess at the structure, which DFT may not use (20 atoms): 13 s on 4 vCPUs (AMD EPYC).", "The learned potential PET-OMat, screening and relaxations of candidate slabs, 3 runs (at most 128 atoms): from 1.9 min (1 face) to 10 min (14 faces) on 16 vCPUs, summing to 14 min.", "Our DFT code, r²SCAN single point, 7 runs (cell with vacuum): from 22 s (40 atoms, 12 k-points) to 47 s (60 atoms, 16 k-points) on 16 vCPUs (AMD EPYC), summing to 3.9 min.", "Our DFT code, r²SCAN single point, 6 runs: from 17 s (20 atoms, 48 k-points) to 48 s (40 atoms, 6 k-points, cell with vacuum) on 4 vCPUs (AMD EPYC), summing to 3.0 min.", "Our DFT code, r²SCAN relaxation in a fixed cell, 6 runs (cell with vacuum): from 24 s (40 atoms, 6 k-points, 6 steps) to 44 s (60 atoms, 9 k-points, 6 steps) on 16 vCPUs (AMD EPYC), summing to 3.4 min.", "Our DFT code, r²SCAN single point with band energies, 3 runs (60 atoms, cell with vacuum): from 70 s (12 k-points, bands at 16 k-points) to 89 s (16 k-points, bands at 29 k-points) on 16 vCPUs (AMD EPYC), summing to 4.0 min.", "Our DFT code, r²SCAN single point with band energies, 2 runs (20 atoms, 24 k-points, bands at 1 k-point): 14 s each on 4 vCPUs (AMD EPYC).", "Our DFT code, HSE06 single point with band energies (20 atoms, 24 k-points, bands at 3 k-points): 93 s on 16 vCPUs (AMD EPYC).", "Our DFT code, HSE06 single point, 3 runs (40 atoms, cell with vacuum): from 7.9 min (6 k-points) to 12 min (4 k-points) on 16 vCPUs (AMD EPYC), summing to 30 min.", "Together these used 16 vCPU-hours.", "These runs were for 3 cuts of its faces together."]}}